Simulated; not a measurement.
{"formula": "CsK2Au3P2", "space_group": "R-3m", "property": "refractive index and optical absorption", "method": {"name": "r²SCAN+rVV10 by independent particles, moved to HSE06's gap, without excitons, local fields, phonons or spin–orbit coupling", "program": "dft", "known_error": "In our tests on 54 crystals with direct gaps over 1.2 eV, it missed the refractive index measured below the gap by 3% on average, while Abbe numbers were about a quarter too high, and absorption near the edge was often only half the measured."}, "notes": ["If p, d or f levels of Au form a band edge, spin–orbit coupling mixes them, which can shrink the spread between polarisations.", "The onsets share the error of HSE06's gap. In our tests on 150 semiconductors to which it gave 1 to 4 eV, HSE06 missed the measured gap by 0.3 eV on average, and was up to about 1 eV too narrow in ionic ones.", "Coordinates of k are in the reciprocal axes of the conventional cell.", "The remaining notes are on the crystal's structure and ground state.", "The gap in r²SCAN+rVV10 is typically 20 to 30% too narrow, by our tests.", "With spin–orbit coupling a gap in r²SCAN+rVV10 is usually too narrow, so it needn't be nearer the real one than the gap without."], "caution": "Some of these results are doubtful; see the notes after them.", "values": {"refractive_index_at_long_wavelengths": 2.85, "electronic_permittivity": 8.11, "refractive_index_at_589_nm": 3.72, "refractive_index_at_589_nm_by_polarisation": {"across c": 4.01, "along c": 3.05}, "birefringence_at_long_wavelengths": 0.301, "birefringence_at_589_nm": 0.962, "abbe_number": null, "onset_of_direct_absorption_at_1_per_μm_eV": 1.7, "onset_above_band_gap_eV": 0.04, "onset_of_direct_absorption_at_10_per_μm_eV": 2.17, "direct_absorption_at_589_nm_per_μm": 7.4, "efficiency_of_an_ideal_solar_cell_0.5_μm_thick_by_direct_absorption_percent": 28.1}, "structure": {"cell": {"a": 6.13, "c": 20.006}, "sites": [["Cs", "3a", 0, 0, 0], ["K", "6c", 0, 0, 0.4127], ["Au", "9d", 0.5, 0, 0.5], ["P", "6c", 0, 0, 0.2481]], "relaxed_in": "r²SCAN+rVV10", "starting_structure": "a calculated one from the Open Quantum Materials Database"}, "ground_state": {"method": "r²SCAN+rVV10", "program": "dft", "energy_above_hull_meV_per_atom": 0, "magnetic_order": "none"}, "notes_on_the_results": {"notes": ["Every transition is moved up by 0.33 eV, which makes the least direct gap 1.66 eV, as in HSE06. That is also its band gap.", "The transition across r²SCAN+rVV10's least direct gap, at the zone-boundary point k = (0, 0, 1.5), is allowed: its Kane energy 2|p|²/m is 3.53 eV, as a mean over polarisations (5.3 across c and 0.00 along c). That is summed over the 2 transitions within about 0.03 eV of the lowest.", "Some polarisation reaches 1 per μm at 1.68 eV, and at 1.88 eV all of them do, a spread of 0.20 eV. By axis, it is first reached at 1.68 eV across c and 1.88 eV along c.", "Up to 9 eV, the mean ε₂, smoothed by 0.1 eV, has peaks of 11 at 3.0 eV, 8.7 at 4.0 eV and 9.0 at 4.6 eV.", "Light of 589 nm lies above the direct gap, so the index there is the real part of a complex one, which we haven't tested and which can change fast with the wavelength. The mean index doesn't rise from 656 nm to 486, where it is 3.49 and 3.36, so it has no Abbe number.", "Sunlight (AM1.5G) offers 23.9 mA/cm² above the band gap of 1.66 eV, of which a film 500 nm thick on a mirror, with no reflection at its front, absorbs 22.5. With only the radiative loss of a perfect absorber with that gap, a film's efficiency would be 28.1%.", "Spin–orbit coupling, which is left out, narrows the least direct gap by 0.25 eV, and may move the onsets by as much. The absorption at 589 nm could then be much stronger."]}, "run_times": {"this_property": ["HSE06 single point with band energies (8 atoms, 108 k-points, bands at 3 k-points): 27 s on 16 vCPUs (AMD EPYC).", "r²SCAN+rVV10 single point with independent-particle optics (8 atoms, 108 k-points, 87 bands, k·p interpolation between the k-points): 38 s on 4 vCPUs (AMD EPYC).", "r²SCAN+rVV10 single point with independent-particle optics (8 atoms, 108 k-points, 1 k-point for the optics, 13 empty bands): 17 s on 4 vCPUs (AMD EPYC).", "Together these used 11 vCPU-minutes."]}}